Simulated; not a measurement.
{"formula": "Rb2MgCdCl6", "space_group": "R-3m", "property": "refractive index and optical absorption", "method": {"name": "r²SCAN+rVV10 by independent particles, moved to HSE06's gap, without excitons, local fields, phonons or spin–orbit coupling", "program": "dft", "known_error": "In our tests on 54 crystals with direct gaps over 1.2 eV, it missed the refractive index measured below the gap by 3% on average, while Abbe numbers were about a quarter too high, and absorption near the edge was often only half the measured."}, "notes": ["The onsets rest on HSE06's gap, which is too narrow in such halides, and leave out excitons, which lower a real edge and so take back part of that error. In our tests on five, that gap lay from 1.5 eV under the measured edge of absorption to 0.3 above it.", "The remaining notes are on the crystal's structure and ground state.", "The gap of a halide in r²SCAN+rVV10 is typically 25 to 35% too narrow, by our tests."], "structure": {"cell": {"a": 7.141, "c": 36.244}, "sites": [["Rb", "6c", 0, 0, 0.1259], ["Rb", "6c", 0, 0, 0.2904], ["Mg", "3a", 0, 0, 0], ["Mg", "3b", 0, 0, 0.5], ["Cd", "6c", 0, 0, 0.413], ["Cl", "18h", 0.1635, 0.8365, 0.4592], ["Cl", "18h", 0.162, 0.838, 0.0397]], "relaxed_in": "r²SCAN+rVV10", "starting_structure": "a calculated one from the Alexandria database"}, "values": {"refractive_index_at_long_wavelengths": 1.69, "electronic_permittivity": 2.87, "refractive_index_at_589_nm": 1.72, "refractive_index_at_589_nm_by_polarisation": {"across c": 1.71, "along c": 1.72}, "birefringence_at_long_wavelengths": 0.008, "birefringence_at_589_nm": 0.008, "abbe_number": 45, "onset_of_direct_absorption_at_1_per_μm_eV": 5.49, "onset_above_band_gap_eV": 0.39, "onset_of_direct_absorption_at_10_per_μm_eV": 6.37, "direct_absorption_at_589_nm_per_μm": 0, "efficiency_of_an_ideal_solar_cell_0.5_μm_thick_by_direct_absorption_percent": 0.0}, "ground_state": {"method": "r²SCAN+rVV10", "program": "dft", "energy_above_hull_meV_per_atom": 18, "magnetic_order": "none"}, "notes_on_the_results": {"notes": ["Every transition is moved up by 0.77 eV, which makes the least direct gap 5.10 eV, as in HSE06. That is also its band gap.", "The transition across r²SCAN+rVV10's least direct gap, at Γ, is forbidden or nearly so: its Kane energy 2|p|²/m is under 0.01 eV. The first transition at that point whose mean Kane energy is 1 eV or more lies 0.38 eV higher.", "Direct absorption that is under 1 per μm, but can still matter in a thick piece, begins at the least direct gap of 5.10 eV.", "Some polarisation reaches 1 per μm at 5.48 eV, and at 5.60 eV all of them do, a spread of 0.13 eV. By axis, it is first reached at 5.48 eV across c and 5.60 eV along c.", "Up to 12 eV, the mean ε₂, smoothed by 0.1 eV, has peaks of 0.83 at 6.8 eV, 4.2 at 8.5 eV and 4.1 at 9.7 eV."]}, "run_times": {"this_property": ["HSE06 single point with band energies (20 atoms, 16 k-points, bands at 3 k-points): 55 s on 16 vCPUs (Intel Xeon).", "r²SCAN+rVV10 single point with independent-particle optics (20 atoms, 32 k-points, 186 bands, k·p interpolation between the k-points): 3.1 min on 4 vCPUs (Intel Xeon).", "r²SCAN+rVV10 single point with independent-particle optics (20 atoms, 32 k-points, 1 k-point for the optics, 48 empty bands): 72 s on 4 vCPUs (Intel Xeon).", "Together these used 32 vCPU-minutes."]}}